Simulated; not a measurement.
{"formula": "MnGeO4", "space_group": "I4_1md", "property": "magnetic ordering temperature, exchange couplings and magnons", "method": {"name": "r²SCAN+U (U = 1.7 eV on Mn) fit to collinear orders' energies, with a classical Monte Carlo", "program": "The DFT code and UppASD 6.0.2", "known_error": "On oxides and fluorides with a U it was mostly too low, and came within a quarter of the measured ordering temperature for 7 of 9 in our first test but only 1 of 11 in a second, where it gave 0.1 to 2 times the measured one, and it was far too high for a ferromagnetic iodide."}, "notes": ["These values belong to the calculated collinear order, which may well not be the real one, and another order would have others.", "The couplings are from the energies of collinear orders, with the relaxed crystal held. 13 runs were made, in cells of up to 24 atoms. The k-meshes have 48 to 125 points.", "The model leaves out anisotropy, which can hold a collinear order against a small gain.", "The Curie–Weiss temperature is much rougher than an ordering temperature, and can have the wrong sign where couplings compete.", "A coupling's neighbours are the number of such pairs that an atom of its first site has, on average.", "With the same couplings, quantum spins S would have mean-field and Curie–Weiss temperatures (S + 1)/S times as large as these classical ones.", "With a U the couplings and magnons may still be too strong. Classical spins order too low, which can hide that in the temperature.", "The remaining notes are on the crystal's structure and ground state.", "In our tests on oxides, the gap in r²SCAN with a U missed measured ones by 0.5 eV on average, and was about as often too wide as too narrow.", "r²SCAN+U can choose the wrong magnetic order, or give one to a crystal that really has none."], "caution": "Some of these results are doubtful; see the notes after them.", "structure": {"cell": {"a": 6.217, "c": 5.774}, "sites": [["Mn", "4a", 0, 0, 0], ["Ge", "4a", 0, 0, 0.4986], ["O", "8b", 0, 0.3058, 0.5012], ["O", "8b", 0, 0.3062, 0.9983]], "relaxed_in": "r²SCAN+U (U = 1.7 eV on Mn)", "starting_structure": "a calculated one from the Alexandria database"}, "values": {"neel_temperature_K": null, "mean_field_temperature_K": null, "curie_weiss_temperature_K": -67, "model_keeps_the_order": false, "magnon_bandwidth_meV": null, "mean_spins_with_what_they_induce_μB": {"Mn": 3.0}, "chief_couplings": [{"pair": "Mn–Mn", "distance_Å": 3.43, "neighbours": 4, "spins": "75% opposed", "J_meV": -4.34}, {"pair": "Mn–Mn", "distance_Å": 5.26, "neighbours": 8, "spins": "half opposed", "J_meV": -0.38}, {"pair": "Mn–Mn", "distance_Å": 5.33, "neighbours": 4, "spins": "25% opposed", "J_meV": 1.34}, {"pair": "Mn–Mn", "distance_Å": 5.77, "neighbours": 2, "spins": "opposed", "J_meV": -0.06}, {"pair": "Mn–Mn", "distance_Å": 6.22, "neighbours": 2, "spins": "half opposed", "J_meV": -1.08}]}, "ground_state": {"method": "r²SCAN+U", "program": "dft", "energy_above_hull_meV_per_atom": 1, "magnetic_order": "antiferromagnetic"}, "notes_on_the_results": {"notes": ["They are fitted to E = −Σ J e·e over pairs of unit vectors, so a positive J favours parallel spins. There are 6 couplings, out to 6.2 Å, which take in those of longer bonds. Of the couplings, 1 is too small to tell from none, and taken as none. The fit misses the energies by 0.04 meV per spin, where those energies span 14 meV per spin.", "All of one atom's couplings add up to: Mn +11.5 meV. In such a sum each counts as positive where it favours this order. In the model, parallel spins lie 14 meV per spin above this order, with the structure held.", "Cooled in UppASD, the model ends in a spiral or canted state, 1.4 meV per spin below this order. That gain is 19.5% of the cooled state's energy. In that state the Mn–Mn pairs at 3.43 Å that are parallel in this order have a mean cosine of −0.62, and the Mn–Mn pairs at 3.43 Å that are opposed in this order have a mean cosine of −0.62.", "In a classical Monte Carlo (UppASD) the cooled state orders at 26 K, against 55 K in mean field. Since that state isn't the collinear order that was calculated, neither of its temperatures is given as a value."]}, "run_times": {"this_property": ["r²SCAN+U single point, 13 runs (spin-polarised): from 13 s (12 atoms, 5×5×5 k-mesh) to 42 s (24 atoms, 48 k-points) on 4 vCPUs (AMD EPYC), summing to 6.2 min.", "UppASD, classical Heisenberg Monte Carlo temperature scan with the model's ground state (4 spins and 40 couplings per cell, supercells of some thousands of spins): 33 s on 16 vCPUs (AMD EPYC).", "Together these used 34 vCPU-minutes."]}}